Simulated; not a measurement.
{"formula": "Zr2NbS6", "space_group": "C2/m", "property": "Bader charges", "method": {"name": "r²SCAN+rVV10, with Bader's analysis of the density", "program": "our DFT code", "known_error": "In our tests on over 100 crystals, our DFT code's and VASP's mean charges of an element differed by 0.01 e in the median, and by about 0.3 e at most, in perchlorates, where our DFT code's match a calculation with all the electrons."}, "notes": ["Sites are numbered by element in the order of the structure's list, and are given only where an element's atoms differ by 0.05 e or more.", "A Bader charge is not an oxidation state: in a salt it's usually smaller, and in an alloy it also counts how the atoms share the space.", "Our own script averages the atoms' charges, and gives any maximum of the density on a bond between two like atoms of a non-metal or metalloid to those atoms.", "Electrons between the atoms, as in an electride, count as an atom's unless the density has a maximum there."], "caution": "The crystal's structure or ground state is in some doubt; see the notes after the results.", "values": {"mean_charges_e": {"Zr": 2.13, "Nb": 1.92, "S": -1.03}, "charges_of_unlike_sites_e": {"S1": -1.03, "S2": -1.09, "S3": -0.98}, "mean_basin_volumes_Å3": {"Zr": 12.2, "Nb": 12.4, "S": 26.3}}, "structure": {"cell": {"a": 13.313, "b": 3.559, "c": 8.521, "beta": 105.58}, "sites": [["Zr", "4i", 0.3342, 0, 0.6708], ["Nb", "2a", 0, 0, 0], ["S", "4i", 0.0232, 0, 0.2985], ["S", "4i", 0.3064, 0, 0.36], ["S", "4i", 0.3652, 0, 0.9804]], "relaxed_in": "r²SCAN+rVV10", "starting_structure": "a calculated one from the Alexandria database"}, "ground_state": {"method": "r²SCAN+rVV10", "program": "our DFT code", "energy_above_hull_meV_per_atom": 53, "magnetic_order": "antiferromagnetic", "kind_of_order_is_decided_in_this_method": false}, "notes_on_the_results": {"notes": ["The remaining notes are on the crystal's structure and ground state.", "The magnetic order is undecided, since the lowest states are too close to rank with confidence. Only some starts reach its moments, and DFT often gives such a metal moments that the real one lacks, so this one's may not be real."]}, "run_times": {"this_property": ["Our DFT code, r²SCAN+rVV10 single point with Bader charges (18 atoms, 240 k-points, spin-polarised): 79 s on 16 vCPUs (AMD EPYC)."]}}